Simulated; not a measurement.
{"material": "amorphous SiO₂/largely crystalline HfO₂ with an oxide layer of 75% Ba and 25% Eu", "family": "dipole layers between amorphous silica and largely crystalline hafnia", "design": {"dopant": "Eu", "codopant": "Ba", "share": 75}, "added_cations_1e14_per_cm2": {"Ba": 5.44, "Eu": 1.81}, "method": "Learned potentials made this structure. NEP89 quenched the two films, and PET-MAD relaxed them, and then, with every mass set to 25 u, melted the middle of the stack at 5000 K, held it at 3200 K for 4.5 ps, cooled it to 1400 K in 9 ps and then to 100 K, and relaxed it. r²SCAN in VASP at 420 eV (PAW, Γ point, dipole correction) then relaxed it for up to 12 steps, towards 0.12 eV/Å. Atoms tagged 0 stayed where the potentials put them, and those tagged 2 moved as one body. A threshold shift is the vacuum step of a blank, which is the same stack with a layer of HfO₂, less this stack's. The learned potential is poor for open 4f shells, so it melted Y in place of Eu, and only the DFT relaxation tells the two apart. There Eu is trivalent, with its 4f electrons held in the core, so their levels are left out of the gap. Our DFT code has no PAW file of Eu, Gd or Yb with 4f in the core, so VASP calculated these cells. The undoped ones are our DFT code's.", "check_against_measurements": "This method missed its check: for six elements, differences between mean shifts were 0.32 V off, where 0.25 was allowed and predicting no change gives 0.44. That supports a large change's direction, and not its size. The other quantities are unchecked. No measured shift was compared for Ba. No measured shift was compared for Eu.", "limits": "There is no silicon channel, gate metal or fixed charge, and the layer was put at the interface by hand. The potentials have no explicit long-range electrostatics. PET-MAD's energies favour large dipoles more than r²SCAN's do, so it probably exaggerates differences between layers. The slab's free faces can set its gap. The melt's height is fixed by an assumed volume for each oxide, which the added thickness mostly repeats.", "note": "This is one small glass. Its step scatters from glass to glass by 0.6 to 1.2 V, depending on the layer, so only the mean of many is a prediction. A state's shares are of its weight inside VASP's PAW spheres, and another division would give other shares.", "zero_of_the_shifts": "The blank only adds HfO₂ to HfO₂, which should shift nothing, yet its vacuum step lies 0.26 ± 0.05 V from that of the stack with no layer, for an unknown cause. So the zero of these shifts is unsure by about that much, and those from the blank were mostly more negative than the measured ones.", "threshold_shift_of_all_cells_V": {"mean": -1.198, "standard_error": 0.086, "cells": 127, "mean_from_the_stack_with_no_layer": -0.934}, "r2SCAN": {"vacuum_step_hafnia_less_silica_eV": 0.023, "slab_gap_eV": 4.111, "highest_filled_state_shares": {"Si": 0.0, "O": 0.95, "Hf": 0.05, "Ba": 0.0, "Eu": 0.0}, "lowest_empty_state_shares": {"Si": 0.3, "O": 0.61, "Hf": 0.01, "Ba": 0.05, "Eu": 0.03}, "threshold_shift_V": -1.503, "largest_force_left_eV_per_angstrom": 0.076, "dopants": {"Ba": {"effective_coordination_number": 5.86, "oxygen_bond_angstrom": 2.706, "share_of_its_oxygens_on_Si": 0.52, "share_of_its_oxygens_on_Hf": 0.62}, "Eu": {"effective_coordination_number": 5.89, "oxygen_bond_angstrom": 2.324, "share_of_its_oxygens_on_Si": 0.55, "share_of_its_oxygens_on_Hf": 0.45}}, "Si_O_Si_bridges": 41, "oxygens_on_one_Si": 14, "O_O_bonds": 0}, "structure_from_the_learned_potentials": {"cell_angstrom": [10.5, 10.5, 30.0], "elements": "Si O Si O O O O O O Si O O Si O O O Si O O O Si O O O Si O O O O O Si O Si Si Si Si Si Si O O O O O Si Si O O O Si O O Si O Si Si O O Si O Si O O O O Si O O O O O Si O O Hf O O O O O O O O Hf Hf O Hf O O Hf O O O O O O O O O Hf Hf Hf Hf Hf Hf Hf O Hf O O O O O Hf Hf Hf Hf O O O Hf O O O Hf O O O Hf O O O O O Hf Hf O O O O Hf O Hf O O Ba O Ba Ba Ba O Ba Ba O O O O Eu O O O Eu", "tags": "00101001100001000111111100000101000011100011011011010110011001000110111021122122111211212121211222121211122111121121221122221122221212211212122111111111111111111", "positions_angstrom": [[4.132, 8.754, 6.074], [2.688, 8.373, 5.372], [6.663, 7.253, 13.88], [7.721, 10.191, 6.435], [10.006, 7.148, 11.902], [3.812, 10.216, 6.682], [1.936, 1.716, 6.192], [5.413, 1.051, 9.638], [3.447, 8.016, 9.862], [5.612, 3.394, 6.786], [0.353, 2.418, 8.282], [10.269, 0.332, 6.788], [8.254, 7.881, 8.609], [9.262, 2.84, 10.482], [8.756, 3.938, 8.044], [3.432, 5.638, 8.492], [9.342, 2.672, 8.875], [4.036, 2.746, 10.517], [0.996, 0.759, 14.228], [6.667, 3.275, 10.852], [8.226, 8.706, 15.861], [4.033, 4.751, 16.467], [4.459, 9.007, 12.035], [8.398, 5.044, 11.693], [0.407, 1.832, 6.744], [3.043, 1.366, 8.461], [9.001, 9.326, 8.592], [4.945, 4.82, 6.362], [0.233, 7.231, 5.693], [7.013, 8.683, 16.936], [9.237, 6.753, 6.132], [1.471, 6.364, 10.224], [8.638, 3.799, 6.417], [2.546, 6.866, 9.117], [3.883, 5.871, 6.937], [1.753, 7.31, 6.219], [1.151, 6.914, 11.747], [4.914, 9.755, 13.417], [2.957, 0.1, 10.708], [9.83, 2.774, 5.916], [2.514, 5.866, 6.042], [5.71, 3.415, 8.39], [1.707, 6.01, 12.914], [2.385, 0.459, 15.02], [7.04, 8.724, 6.216], [8.251, 2.521, 12.882], [8.373, 10.055, 14.932], [8.46, 1.379, 8.397], [5.58, 2.699, 9.834], [5.705, 8.551, 14.223], [4.424, 7.41, 6.962], [8.486, 6.66, 11.514], [5.634, 8.903, 5.412], [2.971, 5.836, 16.989], [8.134, 3.428, 11.575], [9.16, 6.843, 7.755], [8.917, 5.226, 5.704], [3.773, 1.215, 9.879], [8.09, 7.217, 10.048], [3.354, 1.25, 6.893], [6.888, 8.104, 7.737], [7.929, 7.357, 14.945], [7.098, 3.296, 6.12], [4.581, 2.198, 6.381], [8.854, 0.055, 7.547], [1.913, 10.023, 16.252], [5.834, 0.538, 13.359], [1.863, 7.658, 7.839], [7.442, 7.456, 12.451], [1.479, 5.153, 17.166], [3.153, 9.013, 11.106], [8.114, 7.74, 5.469], [9.177, 1.554, 24.574], [6.598, 1.426, 18.993], [8.273, 7.029, 18.812], [6.368, 1.552, 24.624], [9.178, 5.057, 24.572], [9.138, 4.888, 16.4], [1.438, 3.303, 22.812], [3.933, 8.553, 24.575], [3.238, 8.512, 20.839], [8.402, 5.026, 20.956], [9.642, 3.275, 17.281], [10.472, 10.301, 24.201], [0.438, 6.262, 19.754], [4.279, 3.319, 20.423], [3.928, 1.559, 24.57], [2.867, 3.166, 18.88], [7.806, 1.554, 23.101], [2.751, 1.587, 20.98], [3.969, 6.802, 22.615], [2.855, 0.132, 18.85], [9.184, 8.555, 24.574], [5.332, 4.997, 20.625], [8.879, 1.947, 16.06], [3.925, 5.057, 24.576], [6.367, 5.052, 24.625], [3.963, 3.31, 22.615], [4.533, 2.707, 16.769], [5.222, 6.803, 24.201], [7.054, 8.617, 19.025], [2.557, 5.054, 23.099], [9.095, 3.164, 20.532], [9.264, 6.928, 20.516], [4.231, 6.613, 20.449], [6.688, 3.304, 22.811], [10.475, 6.803, 24.196], [5.734, 3.213, 15.32], [5.31, 1.601, 20.602], [7.849, 8.604, 20.946], [8.065, 10.428, 18.873], [9.214, 3.302, 22.617], [1.642, 4.856, 19.222], [1.429, 1.563, 19.154], [7.805, 5.054, 23.1], [3.981, 10.432, 20.484], [9.217, 10.302, 22.617], [1.119, 5.054, 24.622], [5.532, 10.053, 19.231], [9.426, 10.368, 20.419], [1.118, 1.552, 24.628], [6.374, 8.555, 24.626], [6.692, 10.302, 22.809], [5.218, 3.304, 24.199], [5.46, 7.416, 19.119], [0.019, 1.573, 20.704], [6.693, 6.805, 22.814], [5.225, 10.302, 24.199], [1.441, 10.304, 22.812], [3.968, 10.3, 22.618], [7.922, 1.551, 20.934], [9.218, 6.805, 22.614], [2.755, 5.009, 20.937], [2.56, 8.555, 23.101], [2.554, 1.554, 23.102], [3.22, 1.763, 15.547], [0.807, 2.105, 17.244], [1.444, 6.805, 22.807], [3.218, 6.175, 18.623], [10.468, 3.302, 24.201], [5.434, 3.164, 18.581], [7.81, 8.554, 23.102], [1.125, 8.552, 24.624], [10.389, 8.656, 20.578], [4.421, 9.236, 16.824], [2.856, 7.174, 16.164], [6.78, 5.438, 17.328], [0.169, 6.434, 15.16], [1.365, 8.403, 18.492], [8.157, 2.922, 18.672], [4.018, 4.471, 13.644], [9.778, 0.296, 12.576], [0.116, 0.059, 18.674], [5.898, 1.154, 17.001], [3.51, 10.049, 14.209], [5.889, 5.9, 14.0], [10.295, 0.268, 16.396], [1.745, 8.494, 11.777], [9.715, 8.541, 16.49], [0.112, 3.574, 19.227], [7.081, 1.606, 14.856]]}, "structure_after_r2SCAN": {"cell_angstrom": [10.5, 10.5, 30.0], "elements": "Si O Si O O O O O O Si O O Si O O O Si O O O Si O O O Si O O O O O Si O Si Si Si Si Si Si O O O O O Si Si O O O Si O O Si O Si Si O O Si O Si O O O O Si O O O O O Si O O Hf O O O O O O O O Hf Hf O Hf O O Hf O O O O O O O O O Hf Hf Hf Hf Hf Hf Hf O Hf O O O O O Hf Hf Hf Hf O O O Hf O O O Hf O O O Hf O O O O O Hf Hf O O O O Hf O Hf O O Ba O Ba Ba Ba O Ba Ba O O O O Eu O O O Eu", "tags": "00101001100001000111111100000101000011100011011011010110011001000110111021122122111211212121211222121211122111121121221122221122221212211212122111111111111111111", "positions_angstrom": [[4.132, 8.754, 6.074], [2.688, 8.373, 5.372], [6.749, 7.318, 13.896], [7.721, 10.191, 6.435], [10.045, 7.176, 11.873], [3.812, 10.216, 6.682], [1.936, 1.716, 6.192], [5.449, 1.041, 9.586], [3.478, 8.0, 9.84], [5.612, 3.394, 6.786], [0.353, 2.418, 8.282], [10.269, 0.332, 6.788], [8.254, 7.881, 8.609], [9.292, 2.852, 10.469], [8.756, 3.938, 8.044], [3.432, 5.638, 8.492], [9.342, 2.672, 8.875], [4.076, 2.718, 10.508], [1.152, 0.856, 14.099], [6.725, 3.273, 10.81], [8.356, 8.777, 15.82], [4.12, 4.829, 16.485], [4.549, 8.984, 12.003], [8.43, 5.079, 11.643], [0.407, 1.832, 6.744], [3.043, 1.366, 8.461], [9.001, 9.326, 8.592], [4.945, 4.82, 6.362], [0.233, 7.231, 5.693], [7.14, 8.816, 16.887], [9.237, 6.753, 6.132], [1.468, 6.373, 10.211], [8.638, 3.799, 6.417], [2.546, 6.866, 9.117], [3.883, 5.871, 6.937], [1.753, 7.31, 6.219], [1.181, 6.925, 11.743], [5.057, 9.81, 13.333], [3.017, 0.07, 10.683], [9.83, 2.774, 5.916], [2.514, 5.866, 6.042], [5.71, 3.415, 8.39], [1.745, 6.013, 12.896], [2.542, 0.603, 14.907], [7.04, 8.724, 6.216], [8.315, 2.601, 12.875], [8.515, 10.108, 14.864], [8.46, 1.379, 8.397], [5.616, 2.684, 9.834], [5.82, 8.644, 14.212], [4.424, 7.41, 6.962], [8.52, 6.694, 11.512], [5.634, 8.903, 5.412], [3.064, 5.948, 16.936], [8.178, 3.47, 11.556], [9.16, 6.843, 7.755], [8.917, 5.226, 5.704], [3.813, 1.198, 9.863], [8.104, 7.236, 10.045], [3.354, 1.25, 6.893], [6.888, 8.104, 7.737], [8.045, 7.429, 14.916], [7.098, 3.296, 6.12], [4.581, 2.198, 6.381], [8.854, 0.055, 7.547], [2.105, 10.177, 16.16], [6.012, 0.563, 13.174], [1.863, 7.658, 7.839], [7.493, 7.494, 12.444], [1.571, 5.27, 17.115], [3.225, 8.992, 11.105], [8.114, 7.74, 5.469], [9.285, 1.666, 24.476], [6.7, 1.514, 18.963], [8.385, 7.155, 18.749], [6.476, 1.664, 24.527], [9.286, 5.169, 24.474], [9.231, 4.994, 16.417], [1.546, 3.415, 22.715], [4.041, 8.665, 24.478], [3.348, 8.628, 20.735], [8.509, 5.135, 20.865], [9.753, 3.37, 17.238], [10.58, 10.413, 24.103], [0.543, 6.367, 19.686], [4.382, 3.432, 20.355], [4.036, 1.671, 24.472], [2.975, 3.284, 18.811], [7.913, 1.666, 23.004], [2.854, 1.702, 20.897], [4.077, 6.914, 22.518], [2.992, 0.274, 18.77], [9.292, 8.667, 24.477], [5.419, 5.115, 20.504], [9.005, 2.069, 15.985], [4.033, 5.169, 24.478], [6.475, 5.164, 24.528], [4.071, 3.422, 22.518], [4.604, 2.789, 16.761], [5.33, 6.915, 24.103], [7.168, 8.728, 18.963], [2.665, 5.166, 23.002], [9.199, 3.27, 20.457], [9.377, 7.035, 20.44], [4.328, 6.736, 20.366], [6.796, 3.416, 22.714], [10.583, 6.915, 24.099], [5.817, 3.335, 15.352], [5.404, 1.713, 20.546], [7.964, 8.712, 20.866], [8.181, 10.538, 18.802], [9.322, 3.414, 22.52], [1.739, 4.968, 19.154], [1.544, 1.677, 19.11], [7.913, 5.166, 23.003], [4.092, 10.551, 20.406], [9.325, 10.414, 22.519], [1.226, 5.166, 24.525], [5.66, 10.156, 19.203], [9.538, 10.476, 20.351], [1.226, 1.664, 24.531], [6.482, 8.667, 24.529], [6.799, 10.414, 22.711], [5.325, 3.416, 24.101], [5.573, 7.526, 19.052], [0.112, 1.688, 20.634], [6.801, 6.917, 22.717], [5.333, 10.414, 24.102], [1.549, 10.416, 22.715], [4.076, 10.412, 22.52], [8.023, 1.658, 20.851], [9.326, 6.917, 22.517], [2.863, 5.125, 20.849], [2.668, 8.667, 23.004], [2.662, 1.666, 23.004], [3.341, 1.943, 15.403], [0.944, 2.239, 17.208], [1.552, 6.917, 22.709], [3.294, 6.33, 18.56], [10.576, 3.414, 24.104], [5.546, 3.241, 18.542], [7.918, 8.666, 23.005], [1.232, 8.664, 24.526], [10.489, 8.765, 20.505], [4.53, 9.308, 16.769], [2.968, 7.24, 16.035], [6.864, 5.465, 17.443], [0.243, 6.486, 15.137], [1.488, 8.506, 18.46], [8.263, 3.013, 18.605], [4.021, 4.586, 13.75], [9.798, 0.366, 12.589], [0.255, 0.166, 18.636], [5.938, 1.229, 16.969], [3.675, 10.193, 14.109], [5.948, 5.984, 14.022], [10.444, 0.359, 16.339], [1.818, 8.48, 11.774], [9.844, 8.597, 16.449], [0.222, 3.691, 19.183], [7.148, 1.691, 14.831]]}, "run_times": ["melt and quench of 2 cells with the learned potential PET-MAD, 64 runs (161 atoms): 1,944 to 5,264 s each on 4 vCPUs (AMD EPYC, Intel Xeon).", "r²SCAN relaxation in VASP, 128 runs (161 atoms): 1,142 to 6,429 s each on 16 vCPUs (AMD EPYC, Intel Xeon).", "HSE06 single point in VASP, 4 runs (161 atoms): 1,401 to 2,580 s each on 16 vCPUs (AMD EPYC)."]}